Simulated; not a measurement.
{"formula": "Cr2Ni6Ru", "space_group": "C2/m", "property": "relaxed structure and formation energy", "method": {"name": "r²SCAN", "program": "dft", "known_error": "On magnetic metals in our tests, it missed measured formation enthalpies by 0.08 eV per atom and volumes by 2% on average. Its competing phases and elements may have used any of our builds. Put on one zero, their energies agreed within 0.13 meV per atom in nine of ten, but about one magnetic run in fifty ended in another state."}, "notes": ["A learned potential took the relaxation's first steps, and DFT finished it. No distortion of lower symmetry was looked for, except any that an order of spins or orbitals brings, so the crystal may be unstable against one.", "The hull is built from a list of measured and predicted phases of these elements, in the same method. Most of those were relaxed by a learned potential and then loosely by DFT, which in a few left the potential's cell as it was.", "In our tests the cohesive energies of 22 transition metals missed by 0.4 eV per atom on average, and a compound carries its elements' errors in proportion.", "The states at the Fermi level are averaged over about 0.1 eV.", "A label such as Ni1 counts that element's sites, in the structure's order.", "The formation energy is relative to antiferromagnetic bcc Cr, ferromagnetic fcc Ni and hcp Ru.", "Our list of phases has no other structure of this formula, so none was compared.", "r²SCAN puts the magnetic metals Cr, Fe and Co too low in energy beside many of their compounds, so one that has been made can seem unstable, most of all where that element is among its competing phases. In our tests, the formation energies of CoSb, Co₂P, Zr₂Co, HfCo₂, FeGe, FeSi and Cr₃Si lay about 0.1 to 0.2 eV per atom above measured ones, but those of Pt's alloys with Cr or Fe (CrPt₃, FePt, FePt₃ and Fe₃Pt) lay about as far below.", "The calculation leaves out spin–orbit coupling, which is strong on Ru, and can change or remove the moments, and with them the order and any gap.", "r²SCAN can give a metal moments that are too large, or that the real one lacks, and can choose the wrong order."], "values": {"formation_energy_eV_per_atom": 0.053, "energy_above_hull_meV_per_atom": 53, "cohesive_energy_eV_per_atom": 4.52, "band_gap_eV": 0.0, "states_at_fermi_level_per_eV_per_atom": 1.06, "unenhanced_sommerfeld_coefficient_mJ_per_K2_per_mol_of_atoms": 2.5, "density_g_per_cm3": 9.04, "volume_Å3_per_atom": 11.37, "magnetic_order": "antiferromagnetic", "kind_of_order_is_decided_in_this_method": true, "net_moment_μB_per_formula_unit": 0.0, "dimensions_of_bonding": 3, "is_polar": false, "nearest_neighbours_Å": {"Ni–Ni": 2.46, "Cr–Ru": 2.5}, "neighbours": {"Cr": "2 Ru at 2.50 Å, 9 Ni at 2.51 to 2.57 Å and 1 Cr at 2.58 Å [cuboctahedron]", "Ni1": "7 Ni at 2.46 to 2.59 Å, 4 Cr (2 at 2.53 and 2 at 2.56 Å) and 1 Ru at 2.55 Å [cuboctahedron]", "Ni2": "8 Ni at 2.48 to 2.53 Å, 3 Cr (1 at 2.51 and 2 at 2.54 Å) and 1 Ru at 2.55 Å [cuboctahedron]", "Ni3": "8 Ni (3 at 2.46, 1 at 2.48 and 4 at 2.51 Å), 2 Cr at 2.54 and 2.57 Å and 2 Ru at 2.56 Å [cuboctahedron]", "Ru": "4 Cr at 2.50 Å and 8 Ni (4 at 2.55 and 4 at 2.56 Å) [cuboctahedron]"}, "shortest_distances_of_other_pairs_Å": {"Ru–Ru": 3.55}, "lowest_mixture_of_other_formulas": [{"formula": "Ni", "share_of_atoms": 0.667}, {"formula": "Cr", "share_of_atoms": 0.222}, {"formula": "Ru", "share_of_atoms": 0.111}], "energy_above_that_mixture_meV_per_atom": 53}, "structure": {"cell": {"a": 10.78, "b": 3.553, "c": 5.639, "beta": 108.65}, "sites": [["Cr", "4i", 0.4436, 0, 0.6699], ["Ni", "4i", 0.1146, 0, 0.6682], ["Ni", "4i", 0.2252, 0, 0.3334], ["Ni", "4i", 0.3286, 0, 0.9989], ["Ru", "2a", 0, 0, 0]], "relaxed_in": "r²SCAN", "before_relaxation": {"source": "a calculated one from the Alexandria database", "space_group": "C2/m", "cell": {"a": 10.81, "b": 3.551, "c": 5.612, "beta": 108.51}, "sites": [["Cr", "4i", 0.4427, 0, 0.6658], ["Ni", "4i", 0.1092, 0, 0.6617], ["Ni", "4i", 0.2231, 0, 0.3395], ["Ni", "4i", 0.332, 0, 0.9995], ["Ru", "2a", 0, 0, 0]]}}, "run_times": {"relaxation_and_ground_state": ["The learned potential PET-OMat, first guess at the structure, which DFT may not use (9 atoms): 7 s on 4 vCPUs (Intel Xeon).", "r²SCAN single point (9 atoms, 108 k-points, spin-polarised): 69 s on 4 vCPUs (AMD EPYC).", "r²SCAN relaxation, 3 runs (spin-polarised): from 37 s (9 atoms, 432 k-points, 7 steps) to 1.9 min (18 atoms, 210 k-points, 8 steps) on 16 vCPUs (AMD EPYC), summing to 3.4 min.", "r²SCAN single point (9 atoms, 525 k-points, light settings): 21 s on 4 vCPUs (AMD EPYC).", "r²SCAN single point, 18 runs (spin-polarised): from 11 s (9 atoms, 525 k-points, light settings) to 2.3 min (18 atoms, 256 k-points, light settings) on 16 vCPUs, summing to 13 min.", "r²SCAN single point with band energies, 2 runs (18 atoms, 540 k-points, spin-polarised): 76 s (bands at 158 k-points) and 83 s (bands at 157 k-points) on 16 vCPUs (AMD EPYC).", "Together these used 5.2 vCPU-hours."]}}